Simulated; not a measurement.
{"material": "amorphous SiO₂/largely crystalline HfO₂ with an oxide layer of 75% La and 25% Tc", "family": "dipole layers between amorphous silica and largely crystalline hafnia", "design": {"dopant": "La", "codopant": "Tc", "share": 25}, "added_cations_1e14_per_cm2": {"La": 5.44, "Tc": 1.81}, "method": "Learned potentials made this structure. NEP89 quenched the two films, and PET-MAD relaxed them, and then, with every mass set to 25 u, melted the middle of the stack at 5000 K, held it at 3200 K for 4.5 ps, cooled it to 1400 K in 9 ps and then to 100 K, and relaxed it. r²SCAN at 500 eV (PAW, Γ point, dipole correction) then relaxed it for up to 12 steps, towards 0.12 eV/Å. Atoms tagged 0 stayed where the potentials put them, and those tagged 2 moved as one body. The undoped stacks' and crystalline oxides' values were calculated beforehand in the DFT code, with the same PAW files. A threshold shift is the vacuum step of a blank, which is the same stack with a layer of HfO₂, less this stack's. In trials with Tc alone, no chain of bonds joined the silica to the hafnia in 8 of 11 cells. The shift of such a cell is that of two separate faces with the oxide between them, and not of a bonded gate stack.", "check_against_measurements": "This method missed its check: for six elements, differences between mean shifts were 0.32 V off, where 0.25 was allowed and predicting no change gives 0.44. That supports a large change's direction, and not its size. The other quantities are unchecked. No measured shift was compared for Tc.", "limits": "There is no silicon channel, gate metal or fixed charge, and the layer was put at the interface by hand. The potentials have no explicit long-range electrostatics. PET-MAD's energies favour large dipoles more than r²SCAN's do, so it probably exaggerates differences between layers. The slab's free faces can set its gap. The melt's height is fixed by an assumed volume for each oxide, which the added thickness mostly repeats.", "note": "This is one small glass. Its step scatters from glass to glass by 0.6 to 1.2 V, depending on the layer, so only the mean of many is a prediction. A state's shares are as the DFT code divides it among the atoms, and another division would give other shares.", "zero_of_the_shifts": "The blank only adds HfO₂ to HfO₂, which should shift nothing, yet its vacuum step lies 0.26 ± 0.05 V from that of the stack with no layer, for an unknown cause. So the zero of these shifts is unsure by about that much, and those from the blank were mostly more negative than the measured ones.", "threshold_shift_of_all_cells_V": {"mean": -0.511, "standard_error": 0.071, "cells": 113, "mean_from_the_stack_with_no_layer": -0.247}, "r2SCAN": {"vacuum_step_hafnia_less_silica_eV": -0.94, "slab_gap_eV": 0.923, "highest_filled_state_shares": {"O": 0.95, "Si": 0.0, "Hf": 0.05, "La": 0.0, "Tc": 0.0}, "lowest_empty_state_shares": {"O": 0.49, "Si": 0.01, "Hf": 0.01, "La": 0.0, "Tc": 0.49}, "threshold_shift_V": -0.521, "largest_force_left_eV_per_angstrom": 1.726, "dopants": {"La": {"effective_coordination_number": 5.39, "oxygen_bond_angstrom": 2.443, "share_of_its_oxygens_on_Si": 0.27, "share_of_its_oxygens_on_Hf": 0.7}, "Tc": {"effective_coordination_number": 3.88, "oxygen_bond_angstrom": 1.722, "share_of_its_oxygens_on_Si": 0.25, "share_of_its_oxygens_on_Hf": 0.25}}, "Si_O_Si_bridges": 45, "oxygens_on_one_Si": 7, "O_O_bonds": 0}, "structure_from_the_learned_potentials": {"cell_angstrom": [10.5, 10.5, 30.0], "elements": "O Si O O O O O O O O O O O Si Si Si O O Si Si O O O O Si Si O Si Si O Si O Si O O O O Si O Si Si O O O Si O O O O O Si O O O O O O O Si O Si O Si O O Si Si Si Si O O O Hf O O Hf Hf O O O O O O O O O O O O Hf O O O Hf O Hf O O O O O O Hf O Hf O O Hf Hf Hf O O Hf O O O Hf Hf O O O O Hf O Hf Hf O Hf O Hf O Hf O O Hf Hf O O O Hf O O O Hf O La Tc La O O La La O O La O Tc O O O O O O O La O O O", "tags": "011001110001000011001101111100011001001110000010100101100001111000110011111211222221112122211112112122211122112122221122112121221122211222111212111111111111111111111111", "positions_angstrom": [[9.02, 7.674, 5.947], [8.291, 7.844, 11.927], [3.38, 7.39, 10.719], [6.569, 7.898, 8.557], [5.704, 0.952, 7.599], [4.582, 7.383, 15.044], [7.377, 6.513, 12.141], [2.784, 1.67, 9.601], [7.184, 9.766, 6.009], [5.627, 4.313, 5.381], [6.888, 3.154, 7.266], [1.466, 3.126, 11.391], [9.786, 10.264, 5.907], [10.114, 6.482, 6.285], [3.222, 9.884, 6.227], [6.782, 3.162, 5.638], [9.662, 7.601, 12.731], [1.363, 8.882, 12.444], [4.653, 4.762, 6.647], [9.652, 3.538, 5.922], [5.667, 5.975, 10.256], [0.813, 7.231, 10.634], [3.261, 10.345, 7.779], [5.813, 2.657, 9.651], [6.124, 5.582, 11.746], [2.196, 6.776, 9.849], [1.59, 9.892, 9.982], [0.674, 7.089, 12.292], [9.175, 4.836, 8.544], [6.327, 1.685, 5.147], [5.993, 0.391, 6.075], [7.028, 10.086, 9.978], [1.235, 10.164, 11.525], [0.166, 2.249, 5.78], [3.303, 5.57, 6.222], [0.399, 5.318, 12.185], [5.41, 5.811, 7.613], [2.508, 6.942, 6.639], [5.028, 9.75, 11.828], [5.744, 2.622, 11.262], [7.726, 8.838, 9.224], [2.224, 7.022, 8.232], [3.272, 8.268, 6.147], [9.987, 6.098, 7.877], [8.67, 9.215, 6.438], [1.891, 0.118, 5.606], [8.539, 7.978, 10.331], [4.352, 3.371, 7.483], [6.578, 1.35, 11.83], [10.084, 5.055, 5.475], [0.534, 0.724, 6.309], [9.936, 4.354, 9.911], [1.067, 7.062, 5.928], [2.292, 0.796, 12.055], [6.415, 3.985, 11.85], [8.748, 9.251, 8.059], [8.274, 3.358, 5.066], [9.363, 3.619, 7.505], [5.638, 2.512, 8.072], [4.152, 2.642, 11.672], [6.502, 10.22, 11.526], [4.975, 5.904, 12.907], [0.786, 4.524, 10.814], [4.597, 10.316, 5.507], [0.81, 0.624, 7.939], [6.348, 6.304, 8.813], [2.71, 2.108, 11.164], [5.176, 6.0, 14.573], [2.168, 0.381, 8.829], [7.698, 5.417, 8.808], [7.537, 9.228, 12.384], [2.034, 5.13, 9.971], [8.155, 6.895, 18.671], [7.54, 5.187, 17.191], [2.754, 1.58, 17.94], [1.974, 0.825, 24.502], [1.992, 8.315, 20.501], [1.758, 3.957, 19.128], [3.723, 7.224, 24.933], [3.723, 10.031, 24.874], [7.222, 10.032, 24.882], [7.225, 1.974, 24.932], [3.724, 4.781, 24.879], [7.228, 8.822, 21.346], [7.056, 0.194, 19.734], [8.906, 6.157, 20.364], [8.964, 4.828, 22.926], [8.958, 8.791, 18.924], [8.972, 7.549, 23.118], [8.973, 0.827, 24.504], [5.472, 10.076, 22.92], [7.348, 3.248, 15.244], [0.527, 0.389, 14.548], [5.456, 9.864, 20.79], [0.16, 8.87, 21.291], [1.974, 6.076, 24.506], [7.141, 3.667, 21.205], [1.721, 5.403, 16.47], [8.962, 10.076, 22.92], [3.84, 5.95, 20.301], [7.221, 4.783, 24.887], [5.472, 4.827, 22.925], [5.475, 0.826, 24.505], [4.099, 0.654, 20.052], [5.367, 4.581, 20.461], [3.781, 8.693, 21.322], [3.723, 1.972, 24.932], [0.224, 3.412, 23.406], [9.367, 1.726, 18.127], [2.149, 4.985, 20.792], [1.971, 4.823, 22.923], [5.123, 0.332, 17.136], [3.725, 8.661, 23.403], [1.974, 2.297, 23.114], [5.474, 7.548, 23.12], [1.971, 10.072, 22.919], [3.516, 10.09, 18.236], [8.993, 4.32, 20.777], [0.221, 10.031, 24.871], [0.224, 7.224, 24.932], [10.477, 0.284, 17.273], [9.764, 1.037, 19.981], [0.224, 8.66, 23.402], [1.791, 6.777, 13.486], [7.224, 3.417, 23.409], [8.928, 9.815, 20.68], [7.225, 7.225, 24.934], [3.724, 3.412, 23.406], [0.358, 3.635, 21.325], [1.574, 1.26, 16.347], [0.225, 1.972, 24.931], [8.972, 6.078, 24.509], [5.476, 2.299, 23.12], [6.379, 6.102, 19.472], [0.476, 4.665, 17.784], [5.474, 6.077, 24.51], [8.974, 2.3, 23.118], [0.222, 4.782, 24.877], [1.166, 6.554, 20.166], [6.768, 9.951, 17.873], [4.988, 3.967, 18.625], [1.973, 7.546, 23.116], [0.194, 2.842, 16.853], [7.223, 8.666, 23.406], [6.88, 6.0, 14.653], [1.732, 4.596, 14.407], [9.911, 1.108, 13.453], [0.624, 8.544, 17.423], [2.688, 2.55, 15.309], [9.296, 3.697, 18.861], [4.651, 2.715, 16.797], [4.697, 6.696, 17.975], [2.764, 8.032, 18.473], [2.376, 9.884, 16.508], [3.694, 8.235, 12.815], [6.933, 7.982, 17.379], [7.889, 4.819, 15.546], [4.653, 4.749, 15.418], [8.372, 0.812, 14.009], [10.195, 2.777, 13.527], [9.545, 5.013, 15.191], [1.71, 10.009, 19.424], [7.778, 1.087, 17.25], [9.886, 6.422, 17.705], [1.995, 1.675, 20.377], [10.221, 0.361, 11.796], [3.644, 3.482, 21.263], [5.158, 8.964, 18.967]]}, "structure_after_r2SCAN": {"cell_angstrom": [10.5, 10.5, 30.0], "elements": "O Si O O O O O O O O O O O Si Si Si O O Si Si O O O O Si Si O Si Si O Si O Si O O O O Si O Si Si O O O Si O O O O O Si O O O O O O O Si O Si O Si O O Si Si Si Si O O O Hf O O Hf Hf O O O O O O O O O O O O Hf O O O Hf O Hf O O O O O O Hf O Hf O O Hf Hf Hf O O Hf O O O Hf Hf O O O O Hf O Hf Hf O Hf O Hf O Hf O O Hf Hf O O O Hf O O O Hf O La Tc La O O La La O O La O Tc O O O O O O O La O O O", "tags": "011001110001000011001101111100011001001110000010100101100001111000110011111211222221112122211112112122211122112122221122112121221122211222111212111111111111111111111111", "positions_angstrom": [[9.02, 7.674, 5.947], [8.208, 7.817, 11.909], [3.332, 7.457, 10.686], [6.569, 7.898, 8.557], [5.704, 0.952, 7.599], [4.555, 7.629, 14.814], [7.327, 6.463, 12.07], [2.743, 1.68, 9.612], [7.184, 9.766, 6.009], [5.627, 4.313, 5.381], [6.888, 3.154, 7.266], [1.439, 3.129, 11.446], [9.786, 10.264, 5.907], [10.114, 6.482, 6.285], [3.222, 9.884, 6.227], [6.782, 3.162, 5.638], [9.565, 7.56, 12.731], [1.138, 8.948, 12.415], [4.653, 4.762, 6.647], [9.652, 3.538, 5.922], [5.593, 5.958, 10.205], [0.762, 7.23, 10.606], [3.261, 10.345, 7.779], [5.774, 2.648, 9.655], [6.038, 5.584, 11.694], [2.164, 6.788, 9.845], [1.576, 9.871, 9.952], [0.603, 7.134, 12.26], [9.175, 4.836, 8.544], [6.327, 1.685, 5.147], [5.993, 0.391, 6.075], [7.047, 10.116, 9.939], [1.093, 10.198, 11.45], [0.166, 2.249, 5.78], [3.303, 5.57, 6.222], [0.396, 5.338, 12.201], [5.41, 5.811, 7.613], [2.508, 6.942, 6.639], [4.903, 9.92, 11.62], [5.705, 2.604, 11.262], [7.723, 8.844, 9.214], [2.224, 7.022, 8.232], [3.272, 8.268, 6.147], [9.987, 6.098, 7.877], [8.67, 9.215, 6.438], [1.891, 0.118, 5.606], [8.522, 7.988, 10.331], [4.352, 3.371, 7.483], [6.602, 1.359, 11.814], [10.084, 5.055, 5.475], [0.534, 0.724, 6.309], [9.937, 4.355, 9.912], [1.067, 7.062, 5.928], [2.206, 0.76, 12.026], [6.308, 3.992, 11.857], [8.748, 9.251, 8.059], [8.274, 3.358, 5.066], [9.363, 3.619, 7.505], [5.638, 2.512, 8.072], [4.118, 2.579, 11.701], [6.436, 10.235, 11.446], [4.878, 5.966, 12.815], [0.768, 4.534, 10.836], [4.597, 10.316, 5.507], [0.81, 0.624, 7.939], [6.348, 6.304, 8.813], [2.666, 2.084, 11.182], [5.12, 6.213, 14.439], [2.168, 0.381, 8.829], [7.698, 5.417, 8.808], [7.356, 9.157, 12.34], [2.032, 5.141, 10.018], [8.045, 6.954, 18.436], [7.347, 5.069, 17.056], [2.646, 1.6, 17.654], [1.832, 0.853, 24.172], [1.849, 8.337, 20.174], [1.628, 3.981, 18.82], [3.58, 7.252, 24.604], [3.58, 10.059, 24.545], [7.079, 10.061, 24.552], [7.082, 2.002, 24.603], [3.581, 4.81, 24.55], [7.1, 8.826, 21.006], [6.923, 0.221, 19.422], [8.847, 6.109, 20.047], [8.821, 4.856, 22.596], [8.814, 8.844, 18.605], [8.83, 7.577, 22.789], [8.83, 0.855, 24.175], [5.329, 10.104, 22.591], [6.931, 3.249, 15.038], [0.431, 1.482, 14.05], [5.33, 9.877, 20.471], [0.015, 8.89, 20.955], [1.831, 6.104, 24.177], [6.995, 3.662, 20.892], [1.575, 5.482, 16.214], [8.82, 10.105, 22.591], [3.698, 6.005, 20.034], [7.079, 4.812, 24.558], [5.33, 4.856, 22.596], [5.332, 0.854, 24.176], [3.992, 0.674, 19.71], [5.249, 4.644, 20.233], [3.631, 8.737, 20.987], [3.581, 2.0, 24.602], [0.082, 3.44, 23.077], [9.284, 1.714, 17.764], [1.998, 5.023, 20.475], [1.828, 4.852, 22.594], [5.021, 0.328, 16.829], [3.583, 8.69, 23.074], [1.832, 2.325, 22.785], [5.331, 7.577, 22.791], [1.828, 10.1, 22.59], [3.397, 10.098, 17.911], [8.858, 4.278, 20.452], [0.079, 10.059, 24.542], [0.082, 7.252, 24.602], [10.356, 0.3, 16.787], [9.653, 1.042, 19.612], [0.082, 8.689, 23.073], [1.788, 6.892, 13.394], [7.081, 3.445, 23.08], [8.789, 9.856, 20.376], [7.082, 7.253, 24.605], [3.582, 3.441, 23.076], [0.228, 3.653, 20.995], [1.519, 1.353, 16.026], [0.083, 2.001, 24.602], [8.83, 6.106, 24.18], [5.333, 2.327, 22.791], [6.274, 6.15, 19.264], [0.326, 4.707, 17.514], [5.332, 6.105, 24.181], [8.831, 2.329, 22.789], [0.08, 4.81, 24.548], [1.04, 6.575, 19.752], [6.655, 9.933, 17.576], [4.868, 4.05, 18.375], [1.831, 7.574, 22.787], [0.164, 2.874, 16.602], [7.08, 8.694, 23.077], [6.814, 6.119, 14.571], [2.021, 4.708, 14.234], [9.507, 1.398, 13.023], [0.504, 8.557, 17.073], [2.79, 2.617, 15.095], [9.161, 3.686, 18.52], [4.65, 2.693, 16.612], [4.566, 6.682, 17.767], [2.638, 8.078, 18.128], [2.275, 9.962, 16.134], [3.589, 8.45, 12.707], [6.795, 7.934, 17.093], [7.613, 4.749, 15.41], [4.519, 5.035, 15.347], [8.307, 0.601, 13.908], [9.009, 2.97, 12.61], [9.268, 4.733, 15.102], [1.577, 10.022, 19.087], [7.639, 1.12, 16.961], [9.692, 6.462, 17.355], [1.892, 1.702, 20.069], [10.088, 0.447, 11.552], [3.498, 3.525, 20.942], [5.047, 8.987, 18.645]]}, "run_times": ["melt and quench of 2 cells with the learned potential PET-MAD, 64 runs (168 atoms): 2,134 to 11,784 s each on 4 vCPUs (AMD EPYC, Intel Xeon).", "r²SCAN relaxation, 128 runs (168 atoms): 155 to 1,141 s each on 16 vCPUs (AMD EPYC, Intel Xeon).", "HSE06 single point, 4 runs (168 atoms): 984 to 2,833 s each on 16 vCPUs (AMD EPYC, Intel Xeon)."]}